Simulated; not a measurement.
{"formula": "Ba7Al4Ge9", "space_group": "Fmm2", "property": "relaxed structure and formation energy", "method": {"name": "r²SCAN", "program": "dft", "known_error": "On alloys and other crystals with few anions or none in our tests, it missed measured formation enthalpies by 0.05 eV per atom and volumes by 1.5% on average. Its competing phases and elements may have used one too. Put on one zero, their energies agreed within 0.13 meV per atom in nine of ten, but about one magnetic run in fifty ended in another state."}, "notes": ["A learned potential took the relaxation's first steps, and DFT finished it. No distortion of lower symmetry was looked for, except any that an order of spins or orbitals brings, so the crystal may be unstable against one.", "The hull is built from a list of measured and predicted phases of these elements, in the same method. Most of those were relaxed by a learned potential and then loosely by DFT, which in a few left the potential's cell as it was.", "The states at the Fermi level are averaged over about 0.1 eV.", "A label such as Ba1 counts that element's sites, in the structure's order.", "The formation energy is relative to bcc Ba, fcc Al and diamond Ge.", "Our list of phases has no other structure of this formula, so none was compared."], "structure": {"cell": {"a": 10.395, "b": 25.778, "c": 8.7}, "sites": [["Ba", "4a", 0, 0, 0], ["Ba", "8b", 0.25, 0.25, 0.079], ["Ba", "16e", 0.2228, 0.1025, 0.3333], ["Al", "8c", 0, 0.0607, 0.626], ["Al", "8c", 0, 0.2002, 0.8349], ["Ge", "4a", 0, 0, 0.3892], ["Ge", "8c", 0, 0.145, 0.0674], ["Ge", "8c", 0, 0.1558, 0.5847], ["Ge", "8c", 0, 0.2031, 0.3195], ["Ge", "8d", 0.1899, 0, 0.6058]], "relaxed_in": "r²SCAN", "before_relaxation": {"source": "a calculated one from the Materials Project", "space_group": "Fmm2", "cell": {"a": 10.418, "b": 25.821, "c": 8.717}, "sites": [["Ba", "4a", 0, 0, 0], ["Ba", "8b", 0.25, 0.25, 0.0805], ["Ba", "16e", 0.2234, 0.1028, 0.3339], ["Al", "8c", 0, 0.0608, 0.627], ["Al", "8c", 0, 0.2004, 0.8362], ["Ge", "4a", 0, 0, 0.3905], ["Ge", "8c", 0, 0.1453, 0.0684], ["Ge", "8c", 0, 0.1558, 0.5864], ["Ge", "8c", 0, 0.2031, 0.3212], ["Ge", "8d", 0.1891, 0, 0.6052]]}}, "values": {"formation_energy_eV_per_atom": -0.619, "energy_above_hull_meV_per_atom": 2, "cohesive_energy_eV_per_atom": 3.8, "band_gap_eV": 0.0, "states_at_fermi_level_per_eV_per_atom": 0.37, "unenhanced_sommerfeld_coefficient_mJ_per_K2_per_mol_of_atoms": 0.86, "density_g_per_cm3": 4.91, "volume_Å3_per_atom": 29.14, "magnetic_order": "none", "dimensions_of_bonding": 3, "is_polar": true, "nearest_neighbours_Å": {"Al–Ge": 2.46, "Ba–Ge": 3.35}, "neighbours": {"Ba1": "7 Ge at 3.35 to 3.96 Å, 2 Al at 3.61 Å and 4 Ba at 4.17 Å", "Ba2": "8 Ge at 3.55 to 3.75 Å, 4 Al (2 at 3.59 and 2 at 3.66 Å) and 6 Ba (2 at 4.35, 2 at 4.37 and 2 at 4.41 Å)", "Ba3": "8 Ge at 3.42 to 3.86 Å, 3 Al (1 at 3.57, 1 at 3.61 and 1 at 3.83 Å) and 5 Ba at 4.17 to 4.41 Å", "Al1": "4 Ge (1 at 2.48, 2 at 2.53 and 1 at 2.59 Å), 1 Al at 3.13 Å and 5 Ba (2 at 3.57 and 3 at 3.61 Å)", "Al2": "3 Ge (1 at 2.46, 1 at 2.47 and 1 at 2.50 Å) and 6 Ba (2 at 3.59, 2 at 3.66 and 2 at 3.83 Å)", "Ge1": "2 Al at 2.59 Å, 2 Ge at 2.73 Å and 5 Ba (1 at 3.39 and 4 at 3.55 Å)", "Ge2": "1 Al at 2.47 Å, 1 Ge at 2.66 Å (Al–Ge–Ge 111°) and 7 Ba at 3.45 to 3.78 Å", "Ge3": "2 Al at 2.46 and 2.48 Å, 1 Ge at 2.61 Å and 6 Ba (2 at 3.47, 2 at 3.56 and 2 at 3.86 Å)", "Ge4": "1 Al at 2.50 Å, 2 Ge at 2.61 and 2.66 Å and 6 Ba (2 at 3.48, 2 at 3.55 and 2 at 3.65 Å)", "Ge5": "2 Al at 2.53 Å, 1 Ge at 2.73 Å and 5 Ba (1 at 3.35, 2 at 3.42 and 2 at 3.57 Å) [1 more Ba at 3.96 Å]"}, "lowest_mixture_of_other_formulas": [{"formula": "Ba3Al2Ge4", "space_group": "C2/m", "share_of_atoms": 0.9, "formation_energy_eV_per_atom": -0.611, "structure_is_by_analogy": true}, {"formula": "BaGe", "space_group": "Cmcm", "share_of_atoms": 0.1, "formation_energy_eV_per_atom": -0.719, "structure_is_from": "the Materials Project"}], "energy_above_that_mixture_meV_per_atom": 2}, "notes_on_the_results": {"notes": ["The relaxed crystal is itself among the listed phases, one from the Materials Project, and the Materials Project or the COD lists a sample in its space group.", "No lower state came from starting with parallel or opposed spins."]}, "run_times": {"relaxation_and_ground_state": ["r²SCAN single point, 2 runs (20 atoms): 34 s (64 k-points, light settings) and 1.8 min (25 k-points, spin-polarised) on 4 vCPUs (AMD EPYC).", "r²SCAN single point, 8 runs (20 atoms): from 21 s to 59 s (both of those: 64 k-points, spin-polarised, light settings) on 16 vCPUs (AMD EPYC), summing to 4.7 min.", "r²SCAN relaxation (20 atoms, 72 k-points, 5 steps): 48 s on 16 vCPUs (AMD EPYC).", "r²SCAN single point with band energies (20 atoms, 96 k-points, bands at 77 k-points): 54 s on 16 vCPUs (AMD EPYC).", "Together these used 1.8 vCPU-hours."]}}